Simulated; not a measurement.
{"material": "amorphous B₅₅Zr₂₁Si₁₈Al₆ oxynitride with 39% N", "family": "silicate glasses and oxynitrides", "design": {"base": "B", "second": "Al", "second_percent": 6, "third": "Si", "third_percent": 18, "fourth": "Zr", "fourth_percent": 21, "nitrogen": 39}, "nominal_atomic_percent": {"Al": 2.48, "B": 22.74, "N": 22.87, "O": 35.78, "Si": 7.44, "Zr": 8.68}, "method": "One cell of this glass, which learned potentials quenched from the melt and DFT then relaxed. One cell's values scatter about the glass's. Springs kept the hot anions from pairing. So fast a quench leaves more disorder than a real glass has, and the composition may really crystallise or unmix. VASP then calculated the cells in r²SCAN+rVV10 at one k-point, without spin. A cell counts as relaxed if no force is over 0.15 eV/Å. A learned potential proposes how the ions follow a strain or a field, and directions in which it slides are pinned. That can leave one cell's modulus a fifth too high. The moduli are Voigt's averages, an upper bound. Neighbours are counted within 1.32 times the cation's usual distance to its three nearest anions, and their means are over the cations. The mean bond length averages each kind of bond's median. The formation energy is from the elements' crystals and molecules, whose runs had their own cutoff and k-meshes, with no correction. The electrons' responses are plain r²SCAN's. The spectrum is of independent electrons on a finer mesh, with the empty bands raised by HSE06's shift. Tauc's line is fitted where α is 30,000 to 200,000 per cm, and no gap is given where it ends well below the cells' lowest transitions. The index is at 633 nm, from ε∞ in a finite field, with that spectrum's dispersion.", "check_against_measurements": {"summary": "Against measurements on dense films and bulk glasses of oxides and oxynitrides, this method's mean error, and its root-mean-square error in a change, were: density 1% low and 5% (45 cases); Young's modulus 18% low and 21% (29 cases); index 1% high and 3% (34 cases); dielectric constant κ 3% low and 37% (76 cases); Tauc gap 13% low and 23% (31 cases, and 1 with no value). Over amorphous materials of all sorts, they were 1% high and 2% for 50 bond lengths, and 1% high and 13% for 53 coordination numbers. No formation energy or thermal conductivity was compared.", "properties": {"density": {"bar": "met", "least_change_taken_as_resolved": "12%"}, "Young's modulus": {"bar": "missed, with an error in a change of 21% (23% among films), against a bar of 11% and 64% for predicting no change", "least_change_taken_as_resolved": "26%"}, "refractive index": {"bar": "missed, with an error in a change of 4.1% among films, against a bar of 3.5% and 19% for predicting no change", "least_change_taken_as_resolved": "7%"}, "dielectric constant κ": {"bar": "missed, with an error in a change of 37% (45% among films), against a bar of 15% and 90% for predicting no change", "least_change_taken_as_resolved": "57%"}, "Tauc gap": {"bar": "missed, with an error in a change of 23%, against a bar of 9% and 39% for predicting no change", "least_change_taken_as_resolved": "26%"}, "mean bond length": {"bar": "missed, with an error in a change of 2.7% among films, against a bar of 2% and 22% for predicting no change", "least_change_taken_as_resolved": "4%"}, "mean coordination number": {"bar": "missed, with an error in a change of 13% (15% among films), against a bar of 10% and 69% for predicting no change", "least_change_taken_as_resolved": "17%"}}}, "atoms_in_the_cell": {"Al": 2, "B": 23, "N": 23, "O": 35, "Si": 7, "Zr": 9}, "density_g_per_cm3": 3.18, "youngs_modulus_gpa": 108.98, "mean_coordination": 3.976, "mean_bond_length_angstrom": 1.754, "formation_energy_ev_per_atom": -2.154, "static_dielectric_constant": 8.181, "refractive_index": 1.891, "tauc_gap_ev": 4.354, "bulk_modulus_gpa": 75.991, "shear_modulus_gpa": 43.212, "electronic_dielectric_constant": 3.467, "hse06_gap_between_levels_at_gamma_ev": 4.076, "failures": [], "structure_from_the_learned_potential": {"cubic_cell_side_angstrom": 10.488, "positions_angstrom": {"Al": [[7.438, 10.126, 5.219], [9.462, 9.254, 3.224]], "B": [[9.512, 8.513, 5.935], [5.815, 2.678, 3.912], [6.792, 4.906, 5.063], [1.431, 6.948, 10.305], [1.223, 4.243, 10.317], [1.129, 0.323, 2.875], [0.343, 8.142, 8.27], [0.463, 6.108, 4.512], [3.037, 1.144, 1.315], [3.609, 3.429, 3.119], [7.291, 7.291, 5.557], [2.582, 9.216, 8.944], [8.309, 1.653, 7.081], [9.081, 4.497, 5.269], [4.516, 9.786, 5.26], [9.845, 6.318, 6.771], [10.321, 2.466, 8.368], [8.932, 8.966, 9.827], [10.237, 5.755, 8.996], [9.59, 4.405, 0.617], [3.713, 3.586, 0.558], [3.533, 9.993, 3.018], [1.443, 2.195, 6.748]], "N": [[10.298, 7.732, 6.896], [8.635, 0.879, 5.929], [0.366, 1.234, 3.808], [5.789, 10.084, 6.003], [2.304, 4.172, 0.527], [6.312, 4.098, 3.918], [10.237, 9.416, 5.006], [4.727, 9.645, 3.717], [0.55, 6.928, 9.155], [9.944, 5.685, 5.473], [0.513, 5.561, 3.155], [10.45, 4.562, 9.89], [9.001, 5.615, 1.089], [4.632, 3.837, 9.925], [8.101, 8.346, 5.724], [9.343, 5.572, 7.895], [6.991, 4.093, 8.854], [4.313, 2.527, 3.953], [4.261, 4.181, 2.015], [7.797, 4.39, 5.994], [6.428, 6.352, 5.195], [9.087, 2.731, 7.679], [5.752, 6.569, 10.052]], "O": [[9.735, 3.258, 1.334], [3.87, 8.896, 8.93], [2.236, 9.993, 3.488], [3.445, 0.289, 5.619], [10.069, 9.204, 8.989], [0.823, 0.964, 6.479], [6.537, 1.593, 3.676], [1.348, 7.124, 4.8], [6.082, 6.396, 2.577], [1.706, 8.818, 7.881], [4.866, 0.808, 8.56], [6.662, 4.623, 0.981], [1.692, 1.18, 1.707], [3.681, 7.521, 2.088], [6.437, 1.318, 0.764], [3.807, 0.046, 1.737], [2.274, 3.642, 3.207], [3.538, 5.87, 3.999], [0.927, 6.995, 1.14], [0.208, 9.935, 2.163], [9.473, 3.55, 4.411], [2.428, 2.678, 5.951], [7.836, 9.899, 3.445], [7.091, 1.37, 7.735], [9.154, 7.682, 2.544], [8.834, 9.952, 0.281], [3.793, 8.438, 5.559], [10.449, 1.673, 9.462], [1.98, 9.787, 10.029], [6.128, 8.75, 1.194], [2.756, 6.81, 10.284], [3.67, 2.083, 0.64], [5.036, 2.18, 6.399], [1.031, 2.931, 7.798], [8.232, 7.853, 9.799]], "Si": [[10.087, 6.461, 2.018], [8.194, 4.238, 7.685], [10.202, 0.68, 5.28], [5.926, 4.899, 9.889], [5.852, 4.772, 2.399], [5.623, 0.821, 7.138], [3.752, 1.912, 5.448]], "Zr": [[2.579, 5.757, 2.208], [4.734, 7.344, 3.924], [0.248, 0.135, 0.104], [7.336, 6.947, 0.886], [1.787, 8.762, 5.751], [6.253, 0.056, 2.232], [5.869, 2.2, 9.588], [0.308, 3.17, 3.032], [4.45, 7.97, 0.134]]}}, "structure_relaxed_by_dft": {"cubic_cell_side_angstrom": 10.477, "positions_angstrom": {"Al": [[7.427, 10.126, 5.216], [9.458, 9.236, 3.233]], "B": [[9.509, 8.506, 5.931], [5.821, 2.669, 3.917], [6.787, 4.901, 5.04], [1.437, 6.935, 10.297], [1.205, 4.21, 10.282], [1.139, 0.315, 2.88], [0.353, 8.138, 8.261], [0.459, 6.102, 4.493], [3.049, 1.127, 1.298], [3.604, 3.424, 3.109], [7.288, 7.28, 5.583], [2.579, 9.22, 8.935], [8.305, 1.648, 7.091], [9.087, 4.472, 5.264], [4.519, 9.763, 5.26], [9.837, 6.315, 6.759], [10.32, 2.501, 8.37], [8.917, 8.967, 9.813], [10.226, 5.753, 8.984], [9.556, 4.385, 0.603], [3.691, 3.583, 0.549], [3.543, 9.954, 3.015], [1.453, 2.235, 6.745]], "N": [[10.298, 7.721, 6.89], [8.631, 0.879, 5.938], [0.39, 1.229, 3.81], [5.783, 10.056, 6.011], [2.274, 4.144, 0.526], [6.31, 4.092, 3.894], [10.23, 9.419, 5.014], [4.73, 9.623, 3.724], [0.56, 6.921, 9.144], [9.931, 5.68, 5.458], [0.511, 5.537, 3.145], [10.422, 4.552, 9.867], [8.986, 5.599, 1.089], [4.594, 3.858, 9.902], [8.1, 8.338, 5.731], [9.327, 5.573, 7.883], [6.944, 4.099, 8.818], [4.316, 2.528, 3.943], [4.252, 4.169, 1.999], [7.791, 4.383, 5.976], [6.428, 6.345, 5.188], [9.075, 2.729, 7.689], [5.732, 6.584, 10.042]], "O": [[9.704, 3.234, 1.322], [3.872, 8.9, 8.921], [2.24, 9.959, 3.478], [3.442, 0.293, 5.611], [10.058, 9.206, 8.982], [0.821, 1.007, 6.484], [6.538, 1.569, 3.702], [1.339, 7.133, 4.759], [6.065, 6.386, 2.572], [1.707, 8.828, 7.874], [4.831, 0.816, 8.549], [6.641, 4.63, 0.945], [1.707, 1.175, 1.707], [3.681, 7.53, 2.102], [6.427, 1.337, 0.773], [3.825, 0.033, 1.731], [2.267, 3.63, 3.197], [3.522, 5.855, 3.997], [0.917, 6.985, 1.141], [0.204, 9.92, 2.166], [9.495, 3.513, 4.427], [2.45, 2.696, 5.949], [7.838, 9.88, 3.455], [7.08, 1.357, 7.747], [9.158, 7.66, 2.574], [8.815, 9.96, 0.281], [3.793, 8.417, 5.573], [0.002, 1.687, 9.45], [1.982, 9.769, 10.04], [6.137, 8.743, 1.203], [2.767, 6.785, 10.305], [3.678, 2.066, 0.608], [5.054, 2.175, 6.38], [1.036, 2.98, 7.79], [8.208, 7.856, 9.779]], "Si": [[10.069, 6.439, 2.019], [8.173, 4.238, 7.673], [10.201, 0.691, 5.283], [5.888, 4.914, 9.852], [5.841, 4.767, 2.376], [5.616, 0.813, 7.137], [3.759, 1.913, 5.434]], "Zr": [[2.577, 5.764, 2.197], [4.727, 7.325, 3.942], [0.25, 0.15, 0.114], [7.322, 6.931, 0.872], [1.791, 8.754, 5.738], [6.265, 0.059, 2.236], [5.831, 2.202, 9.587], [0.311, 3.151, 3.004], [4.44, 7.99, 0.145]]}}, "run_times": ["melt and quench on the learned potential PET-MAD-S 1.6 (with VASP's single points, to correct its pressure), 6 runs (97 to 102 atoms): 5,649 to 7,595 s each on 4 vCPUs (AMD EPYC).", "r²SCAN+rVV10 relaxation in VASP, 6 runs (97 to 102 atoms): 227 to 694 s each on 16 vCPUs (AMD EPYC, Intel Xeon).", "r²SCAN response to a field in VASP, 4 runs (97 to 99 atoms): 732 to 1,732 s each on 16 vCPUs (AMD EPYC, Intel Xeon).", "r²SCAN+rVV10 force constants in VASP, 4 runs (97 to 99 atoms): 582 to 762 s each on 16 vCPUs (AMD EPYC, Intel Xeon).", "r²SCAN+rVV10 elastic constants in VASP, 5 runs (97 to 99 atoms): 701 to 838 s each on 16 vCPUs (AMD EPYC, Intel Xeon).", "HSE06 levels in VASP, 4 runs (97 to 99 atoms): 148 to 256 s each on 16 vCPUs (AMD EPYC).", "r²SCAN optical spectrum in VASP, 4 runs (97 to 99 atoms): 397 to 701 s each on 16 vCPUs (AMD EPYC, Intel Xeon).", "r²SCAN+rVV10 elastic constants in VASP, with no result: 1,032 s on 16 vCPUs (AMD EPYC)."]}